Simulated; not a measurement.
{"formula": "C6H8IN3O2", "space_group": "P-1", "property": "electric field gradients and quadrupole couplings", "method": {"name": "r²SCAN+rVV10", "program": "dft", "known_error": "In our tests on 74 crystals, 83 quadrupole couplings of various elements lay typically 10% from the measured ones, and within 25% four times in five, though small ones can be far off."}, "notes": ["The gradients are for atoms at rest. Vzz is the tensor's principal value of largest size. A coupling is the size of eQVzz/h, for the isotope's tabulated quadrupole moment Q (Stone, IAEA, INDC(NDS)-0833, 2021). A site's number counts its element's sites in the structure's order.", "Spin–orbit coupling is left out, which can move the gradients at and beside I. In our tests it moved some heavy elements' by next to nothing, and Bi's in Bi₂Se₃ by over half.", "Our tests had no ²H, and no ¹⁴N in a molecule. Where water or a CH₃, NH₃ or NH₄ group turns, a measured coupling is an average, and can be far smaller.", "The remaining notes are on the crystal's structure and ground state.", "In a crystal of molecules, the gap in r²SCAN+rVV10 was typically 35 to 45% narrower than by G₀W₀ in our tests."], "caution": "Some of these results are doubtful; see the notes after them.", "values": {"sites": {"C1": {"Vzz_1e21_V_per_m2": 2.97, "asymmetry": 0.32}, "C2": {"Vzz_1e21_V_per_m2": 3.73, "asymmetry": 0.32}, "C3": {"Vzz_1e21_V_per_m2": 4.06, "asymmetry": 0.46}, "C4": {"Vzz_1e21_V_per_m2": -2.68, "asymmetry": 0.41}, "C5": {"Vzz_1e21_V_per_m2": 2.46, "asymmetry": 0.83}, "C6": {"Vzz_1e21_V_per_m2": 1.31, "asymmetry": 0.49}, "H1": {"Vzz_1e21_V_per_m2": 2.73, "asymmetry": 0.03, "isotope": "2H", "quadrupole_coupling_size_MHz": 0.189, "highest_NQR_line_MHz": 0.143}, "H2": {"Vzz_1e21_V_per_m2": 2.79, "asymmetry": 0.03, "isotope": "2H", "quadrupole_coupling_size_MHz": 0.193, "highest_NQR_line_MHz": 0.146}, "H3": {"Vzz_1e21_V_per_m2": 2.66, "asymmetry": 0.08, "isotope": "2H", "quadrupole_coupling_size_MHz": 0.184, "highest_NQR_line_MHz": 0.141}, "H4": {"Vzz_1e21_V_per_m2": 2.77, "asymmetry": 0.03, "isotope": "2H", "quadrupole_coupling_size_MHz": 0.191, "highest_NQR_line_MHz": 0.145}, "H5": {"Vzz_1e21_V_per_m2": 2.71, "asymmetry": 0.1, "isotope": "2H", "quadrupole_coupling_size_MHz": 0.187, "highest_NQR_line_MHz": 0.145}, "H6": {"Vzz_1e21_V_per_m2": 2.78, "asymmetry": 0.05, "isotope": "2H", "quadrupole_coupling_size_MHz": 0.192, "highest_NQR_line_MHz": 0.146}, "H7": {"Vzz_1e21_V_per_m2": 2.8, "asymmetry": 0.05, "isotope": "2H", "quadrupole_coupling_size_MHz": 0.194, "highest_NQR_line_MHz": 0.148}, "H8": {"Vzz_1e21_V_per_m2": 2.78, "asymmetry": 0.04, "isotope": "2H", "quadrupole_coupling_size_MHz": 0.192, "highest_NQR_line_MHz": 0.146}, "O1": {"Vzz_1e21_V_per_m2": -21.0, "asymmetry": 0.9, "isotope": "17O", "quadrupole_coupling_size_MHz": 13.0, "highest_NQR_line_MHz": 3.5}, "O2": {"Vzz_1e21_V_per_m2": -21.7, "asymmetry": 0.8, "isotope": "17O", "quadrupole_coupling_size_MHz": 13.4, "highest_NQR_line_MHz": 3.66}, "N1": {"Vzz_1e21_V_per_m2": -5.66, "asymmetry": 0.28, "isotope": "14N", "quadrupole_coupling_size_MHz": 2.8, "highest_NQR_line_MHz": 2.3}, "N2": {"Vzz_1e21_V_per_m2": -1.48, "asymmetry": 0.82, "isotope": "14N", "quadrupole_coupling_size_MHz": 0.731, "highest_NQR_line_MHz": 0.698}, "N3": {"Vzz_1e21_V_per_m2": -8.04, "asymmetry": 0.04, "isotope": "14N", "quadrupole_coupling_size_MHz": 3.97, "highest_NQR_line_MHz": 3.02}, "I": {"Vzz_1e21_V_per_m2": 108, "asymmetry": 0.06, "Vzz_axis": "towards a neighbouring C", "isotope": "127I", "quadrupole_coupling_size_MHz": 1797, "highest_NQR_line_MHz": 539}}}, "structure": {"cell": {"a": 6.202, "b": 7.55, "c": 9.438, "alpha": 85.59, "beta": 84.99, "gamma": 73.12}, "sites": [["C", "2i", 0.0705, 0.0402, 0.3278], ["C", "2i", 0.0956, 0.1938, 0.9086], ["C", "2i", 0.1124, 0.2011, 0.7475], ["C", "2i", 0.2583, 0.7481, 0.3589], ["C", "2i", 0.2658, 0.0248, 0.3935], ["C", "2i", 0.3227, 0.5441, 0.3574], ["H", "2i", 0.0645, 0.719, 0.0468], ["H", "2i", 0.1307, 0.0522, 0.9531], ["H", "2i", 0.0932, 0.342, 0.7038], ["H", "2i", 0.2424, 0.4855, 0.4498], ["H", "2i", 0.2746, 0.1142, 0.7066], ["H", "2i", 0.2736, 0.4973, 0.262], ["H", "2i", 0.3277, 0.1348, 0.4249], ["H", "2i", 0.5049, 0.4903, 0.3617], ["O", "2i", 0.0767, 0.6503, 0.6725], ["O", "2i", 0.2482, 0.8081, 0.7829], ["N", "2i", 0.0667, 0.8616, 0.3062], ["N", "2i", 0.0946, 0.7978, 0.7116], ["N", "2i", 0.3801, 0.8441, 0.4125], ["I", "2i", 0.3527, 0.2947, 0.9857]], "relaxed_in": "r²SCAN+rVV10", "starting_structure": "a measured one from the Crystallography Open Database"}, "ground_state": {"method": "r²SCAN+rVV10", "program": "dft", "energy_above_hull_meV_per_atom": 404, "magnetic_order": "none"}, "notes_on_the_results": {"notes": ["By Löwdin's projections, I's p orbital along the axis of Vzz holds 1.12 electrons, and the two across it 1.96 each on average. These counts move charge from anions to cations, so they compare only between sites with like neighbours, and to about 0.03 electron. In our tests such counts followed large changes of a gradient, but not always those of about 10%.", "Where the asymmetry is near 1, Vzz's sign and axis say little.", "The remaining notes are on the crystal's structure and ground state.", "Its volume ends 8% smaller than in the measured structure from which it began. The calculation leaves out thermal and zero-point expansion."]}, "run_times": {"this_property": ["r²SCAN+rVV10 single point with electric field gradients (40 atoms, 96 k-points): 20 s on 16 vCPUs (AMD EPYC).", "r²SCAN+rVV10 single point (40 atoms, 96 k-points): 23 s on 16 vCPUs (AMD EPYC).", "Together these used 11 vCPU-minutes."]}}